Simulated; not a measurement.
{"formula": "PtSnS", "space_group": "Pca2_1", "property": "Seebeck coefficient against doping and temperature", "of": {"carriers": "electrons"}, "method": {"name": "Boltzmann equation at a constant relaxation time, on r²SCAN's bands with spin–orbit coupling", "program": "The DFT code and BoltzTraP2 26.3.1", "known_error": "In our tests on 18 doped crystals with gaps under 1 eV in r²SCAN, it missed 76 measured coefficients by 24 μV/K in the median, and nine in ten by under 100."}, "notes": ["BoltzTraP2 interpolated the bands from 496 k-points that symmetry leaves distinct, and misses further points near the edges by about 2 meV.", "Each mass is that of one parabolic band with as many electrons and the same conductivity or Seebeck coefficient. Those are of the electrons alone, and count the undoped crystal's own among them.", "The values without an axis are for grains of all orientations side by side.", "While one sign of carrier conducts, the coefficient depends on how the relaxation time changes with energy, and not on its length. The second set of values has scattering in proportion to the density of states, which in doped crystals missed measurements by more, nearly always falling short, and sometimes had the wrong sign.", "Doping only moves the Fermi level in the static crystal's bands, which is crude at 10²¹ per cm³. Phonon drag and polarons are left out, and whether the crystal can be so doped or so heated isn't calculated."], "caution": "Some of these results are doubtful; see the notes after them.", "values": {"net_doping_per_cm3": [1e+18, 1e+19, 1e+20, 1e+21], "seebeck_coefficient_microvolt_per_K": {"300 K": [-405, -226, -102, -42], "600 K": [-548, -357, -190, -86], "900 K": [-300, -428, -259, -122]}, "seebeck_coefficient_with_scattering_by_density_of_states_microvolt_per_K": {"300 K": [-307, -131, -17, -2], "600 K": [-429, -237, -76, -11], "900 K": [-394, -311, -134, -30]}, "seebeck_coefficient_by_axis_microvolt_per_K": {"a": {"300 K": [-410, -230, -97, -46], "600 K": [-546, -353, -184, -89], "900 K": [-382, -429, -256, -125]}, "b": {"300 K": [-404, -226, -106, -46], "600 K": [-552, -363, -197, -90], "900 K": [-132, -423, -267, -127]}, "c": {"300 K": [-402, -223, -105, -37], "600 K": [-548, -356, -189, -80], "900 K": [-384, -430, -256, -116]}}, "conductivity_over_relaxation_time_1e18_per_ohm_m_s": {"300 K": [0.11, 1.1, 9.2, 48], "600 K": [0.086, 0.84, 7.4, 46], "900 K": [0.17, 0.67, 6.0, 43]}, "conductivity_over_relaxation_time_by_axis_1e18_per_ohm_m_s": {"a": {"300 K": [0.11, 1.1, 9.2, 44], "600 K": [0.084, 0.83, 7.2, 42], "900 K": [0.15, 0.64, 5.7, 40]}, "b": {"300 K": [0.087, 0.84, 7.1, 42], "600 K": [0.068, 0.67, 6.0, 40], "900 K": [0.17, 0.55, 5.0, 38]}, "c": {"300 K": [0.14, 1.3, 11, 57], "600 K": [0.11, 1.0, 9.0, 54], "900 K": [0.19, 0.81, 7.3, 51]}}, "undoped_seebeck_coefficient_microvolt_per_K": {"600 K": -245, "900 K": -154}, "undoped_seebeck_coefficient_with_scattering_by_density_of_states_microvolt_per_K": {"600 K": -584, "900 K": -375}, "undoped_seebeck_coefficient_by_axis_microvolt_per_K": {"a": {"600 K": -420, "900 K": -271}, "b": {"600 K": 66, "900 K": 53}, "c": {"600 K": -420, "900 K": -275}}, "undoped_conductivity_over_relaxation_time_1e18_per_ohm_m_s": {"600 K": 0.0063, "900 K": 0.14}, "undoped_conductivity_over_relaxation_time_by_axis_1e18_per_ohm_m_s": {"a": {"600 K": 0.0053, "900 K": 0.12}, "b": {"600 K": 0.0068, "900 K": 0.16}, "c": {"600 K": 0.0067, "900 K": 0.15}}, "undoped_carriers_of_each_sign_per_cm3": {"600 K": 4.9e+16, "900 K": 1.4e+18}, "fermi_level_above_the_conduction_band_bottom_eV": {"300 K": [-0.05, 0.02, 0.13, 0.31], "600 K": [-0.18, -0.06, 0.08, 0.3], "900 K": [-0.29, -0.17, 0.02, 0.27]}, "conductivity_mass_in_electron_masses": {"300 K": [0.25, 0.26, 0.31, 0.59], "600 K": [0.33, 0.33, 0.38, 0.62], "900 K": [0.43, 0.43, 0.47, 0.66]}, "seebeck_mass_in_electron_masses": {"300 K": [0.5, 0.56, 0.8, 1.4], "600 K": [0.78, 0.8, 0.95, 1.5], "900 K": [1.0, 1.0, 1.1, 1.5]}, "highest_power_factor_over_relaxation_time_1e10_W_per_m_K2_s": {"300 K": 9.8, "600 K": 33, "900 K": 64}, "doping_at_that_power_factor_per_cm3": {"300 K": 2e+20, "600 K": 1e+21, "900 K": 1e+21}, "seebeck_coefficient_at_that_power_factor_microvolt_per_K": {"300 K": -84, "600 K": -86, "900 K": -122}, "with_a_coefficient_of_at_least_100_microvolt_per_K": {"highest_power_factor_over_relaxation_time_1e10_W_per_m_K2_s": {"300 K": 9.6, "600 K": 33}, "doping_at_that_power_factor_per_cm3": {"300 K": 1e+20, "600 K": 6e+20}, "seebeck_coefficient_at_that_power_factor_microvolt_per_K": {"300 K": -101, "600 K": -101}}, "gap_of_these_bands_eV": 0.76}, "structure": {"cell": {"a": 6.165, "b": 6.174, "c": 6.144}, "sites": [["Pt", "4a", 0.0072, 0.2359, 0], ["Sn", "4a", 0.1163, 0.6334, 0.1131], ["S", "4a", 0.1196, 0.1277, 0.3787]], "relaxed_in": "r²SCAN", "starting_structure": "a calculated one from the Open Quantum Materials Database"}, "ground_state": {"method": "r²SCAN", "program": "dft", "energy_above_hull_meV_per_atom": 0, "magnetic_order": "none"}, "notes_on_the_results": {"notes": ["The undoped crystal's own electrons and holes change the coefficient by 10 μV/K or more up to 10¹⁹ per cm³ at 900 K, and the second set's often at heavier doping and lower temperature too. Those values hang on the gap, and on giving electrons and holes the same relaxation time. r²SCAN usually makes a gap too narrow. HSE06 gives these bands a gap of 1.03 eV.", "The bands have a gap of 0.76 eV, against a gap of 0.75 eV without spin–orbit coupling.", "Within 0.3 eV of their bottom, the conduction bands have minima at a point near k = (0.4, 0.5, 0.38) (4 valleys, with one spin), at a point near k = (0.38, 0.5, 0.37) (4 valleys, with one spin, 0.06 eV higher), at a point near k = (0.02, 0.12, 0) (2 valleys, 0.15 eV higher) and at Γ (one valley, 0.26 eV higher). Here k is in the reciprocal axes of the conventional cell. Valleys with a barrier of under 15 meV between them count as one. Where the coupling parts the spins, a valley that is named for a point may lie beside it.", "The undoped values hang on the gap, and the coefficient above all on the assumption that electrons and holes have the same relaxation time. At 600 K they hold only for a perfect crystal, since a real one's defects can outnumber so few carriers. At 300 K the gap is too wide for the sums to give them.", "The highest power factor is sought among the dopings of 10¹⁷ to 10²¹ per cm³ that give the coefficient the carriers' own sign, and leave the Fermi level within 0.5 eV of the gap. At 600 and 900 K it is still rising at one of those limits. At 300 and 600 K its coefficient is under 100 μV/K in size, so the carriers' own conduction of heat would leave a poor thermoelectric.", "The remaining notes are on the crystal's structure and ground state.", "At its size, the gap in r²SCAN is typically 20 to 40% too narrow, by our tests, and can be under half the real one."]}, "run_times": {"this_property": ["r²SCAN+SOC single point with band energies, 5 runs (12 atoms, 96 k-points): from 32 s (bands at 17 k-points) to 2.0 min (bands at 207 k-points) on 16 vCPUs (AMD EPYC), summing to 5.9 min.", "BoltzTraP2, band interpolation and Boltzmann transport (12 atoms, 24 bands, 496 irreducible k-points): 26 s on 4 vCPUs (AMD EPYC).", "BoltzTraP2, band interpolation and search for valleys (12 atoms, 24 bands, 496 irreducible k-points): 18 s on 4 vCPUs (AMD EPYC).", "Together these used 97 vCPU-minutes."]}}